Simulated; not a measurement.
{"material": "amorphous Sb₁₅Ge₉S₄₄Te₃₂", "nominal_atomic_percent": {"Ge": 9.0, "S": 44.0, "Sb": 15.0, "Te": 32.0}, "how_its_cells_were_made": "A learned potential (a NEP) cooled 6 melts of about 100 atoms (starting temperature 1200 K) at 0.7 K/ps, under 0.3 GPa, and another, PET-MAD, annealed them. VASP, in r²SCAN+rVV10 without spin, then relaxed each glass's atoms and volume at 0 K. The melts were cooled under a load, which was chosen to bring six trial glasses near their measured densities. So fast a quench leaves more disorder than a real glass has, and the composition may really crystallise or unmix.", "cell": "Number 1 of 6. One cell's values scatter about the glass's.", "atoms_in_the_cell": {"Ge": 9, "S": 43, "Sb": 14, "Te": 31}, "structure": {"method": "A learned potential's quench, last relaxed in r²SCAN+rVV10 by our DFT code.", "cubic_cell_side_angstrom": 14.232, "positions_angstrom": {"Ge": [[1.43, 0.98, 10.43], [9.15, 3.52, 6.7], [5.27, 11.89, 3.76], [6.51, 9.45, 7.88], [4.76, 9.73, 12.26], [0.57, 11.55, 2.8], [2.48, 4.92, 3.8], [6.9, 9.7, 2.54], [7.0, 5.92, 8.06]], "S": [[0.27, 10.7, 12.52], [2.08, 11.83, 1.22], [4.02, 11.96, 5.58], [13.49, 1.36, 10.41], [0.32, 2.82, 7.17], [6.18, 8.59, 5.94], [5.03, 0.98, 11.54], [3.78, 3.33, 4.7], [5.01, 5.27, 7.33], [2.03, 5.62, 12.42], [8.07, 13.75, 10.69], [8.83, 4.52, 11.84], [5.21, 14.03, 3.17], [1.05, 9.56, 3.71], [2.52, 2.9, 10.33], [6.79, 9.98, 11.48], [7.25, 7.77, 9.26], [6.96, 13.39, 14.08], [8.2, 9.95, 0.79], [7.44, 11.29, 4.01], [3.86, 6.64, 3.92], [10.66, 14.2, 3.77], [0.57, 13.4, 4.11], [13.02, 11.8, 9.09], [12.86, 11.61, 1.67], [7.28, 7.63, 3.38], [2.31, 13.9, 8.75], [12.63, 11.31, 5.45], [1.23, 10.11, 7.41], [0.5, 5.46, 4.66], [8.61, 5.7, 6.57], [11.23, 3.62, 5.93], [12.08, 0.2, 6.78], [5.04, 8.36, 13.98], [4.75, 10.3, 2.29], [4.02, 11.78, 12.65], [9.13, 2.63, 8.68], [7.68, 11.39, 7.95], [1.9, 4.17, 1.79], [3.08, 8.85, 11.02], [1.92, 14.03, 12.22], [7.8, 2.43, 5.23], [4.49, 10.12, 8.53]], "Sb": [[7.32, 1.07, 12.51], [12.24, 2.38, 7.93], [13.77, 4.87, 2.45], [7.42, 8.25, 13.36], [11.02, 13.12, 8.59], [2.06, 11.63, 11.14], [4.82, 0.04, 0.75], [5.72, 13.32, 10.13], [0.11, 12.65, 14.09], [5.53, 5.09, 4.89], [13.55, 9.03, 5.46], [0.15, 12.29, 7.08], [3.63, 9.6, 6.24], [0.62, 4.1, 9.31]], "Te": [[10.52, 1.14, 13.49], [10.8, 6.08, 3.5], [11.69, 9.44, 14.08], [7.13, 4.01, 10.02], [13.53, 1.4, 1.16], [9.96, 5.71, 0.88], [10.94, 7.76, 11.92], [8.76, 2.46, 1.63], [7.6, 0.21, 6.12], [9.85, 11.31, 6.64], [7.04, 6.15, 1.51], [10.32, 11.52, 12.8], [10.9, 3.34, 11.59], [5.71, 1.15, 7.92], [10.0, 9.85, 10.21], [1.47, 1.03, 2.87], [1.78, 7.96, 12.99], [11.04, 8.81, 3.82], [11.81, 2.02, 3.25], [4.03, 4.67, 13.38], [3.03, 1.25, 7.06], [12.66, 5.56, 13.56], [13.91, 7.38, 1.1], [11.75, 6.26, 9.02], [14.09, 7.4, 10.01], [5.61, 5.92, 11.49], [10.88, 8.64, 7.76], [5.97, 2.67, 1.08], [1.8, 6.46, 8.3], [12.1, 13.56, 11.85], [9.05, 13.89, 1.93]]}}, "density": {"method": "The volume that VASP's r²SCAN+rVV10 gave after the learned potential's quench.", "known_error": "It was about 4% under the measured density in 32 chalcogenide glasses and films.", "g_per_cm3": 4.43}, "thermal_conductivity": {"method": "Calculated by the harmonic theory of Allen and Feldman, in r²SCAN+rVV10 without spin, by our plane-wave PAW DFT code. That relaxed the cell's atoms again at its volume, to 0.003 eV/Å, and found its force constants by perturbation theory, at 300 eV and Γ. They were interpolated to 4×4×4 wavevectors. The long-ranged forces of the Born charges are left out in this cell, where the filled and empty levels at that k-point, which may be a defect's, lie within 0.5 eV, and the levels there are smeared by 0.05 eV. A mode's diffusivity sums its couplings to the others by the heat flux, and we gave that sum's delta function a Gaussian's standard deviation of 0.44 meV, which is four spacings of the lower half of the modes. The modes have Bose–Einstein statistics, and the structure is frozen at every temperature. Anharmonicity, the long free paths of sound waves, any electrons' heat and a film's interfaces are left out.", "known_error": "It usually reads low, and it failed its check on changes. For about 35 chalcogenide glasses and films at room temperature, it gave a median of about 0.75 of the measured value, and 0.6 to 1.15 for eight in ten. Most bulk selenides read about 0.7, as did Ge₂Sb₂Te₅, the best-measured film, while one laboratory's films and two Te-rich glasses mostly read high. It followed the changes among bulk Ge–Ga–Se glasses, but among like tellurides it did worse than assuming none. Other temperatures are unchecked, and many such glasses soften or crystallise below 600 K.", "at_300_k_w_per_m_k": 0.149, "along_x_y_and_z_at_300_k_w_per_m_k": [0.153, 0.148, 0.147], "by_temperature_w_per_m_k": {"100 K": 0.133, "150 K": 0.142, "200 K": 0.146, "250 K": 0.148, "300 K": 0.149, "400 K": 0.151, "500 K": 0.151, "600 K": 0.151}}, "run_times": ["r²SCAN+rVV10 relaxation, perturbation theory and Allen–Feldman sums in our DFT code (97 atoms): 769 s on 16 vCPUs (AMD EPYC)."]}